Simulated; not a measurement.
{"formula": "CsMnP", "space_group": "P4/nmm", "property": "band gap", "method": {"name": "HSE06, without phonons or spin–orbit coupling", "program": "dft", "known_error": "In our tests on 44 magnetic insulators of 3d metals, HSE06 missed the measured gap, mostly an edge of absorption, by 0.7 eV on average, and was usually too wide."}, "notes": ["Whether the gap is direct is judged in the zone of the magnetic cell, which is 4 times as large as the crystal's primitive cell and folds its bands.", "The remaining notes are on the crystal's structure and ground state.", "r²SCAN+rVV10 can choose the wrong magnetic order, or give one to a crystal that really has none."], "caution": "The crystal's structure or ground state is in some doubt; see the notes after the results.", "values": {"band_gap_eV": 1.55, "gap_type": "direct", "least_direct_gap_eV": 1.55}, "structure": {"origin_choice": 2, "cell": {"a": 4.223, "c": 8.854}, "sites": [["Cs", "2c", 0.25, 0.25, 0.3483], ["Mn", "2a", 0.75, 0.25, 0], ["P", "2c", 0.25, 0.25, 0.8519]], "relaxed_in": "r²SCAN+rVV10", "starting_structure": "a calculated one from the Materials Project"}, "ground_state": {"method": "r²SCAN+rVV10", "program": "dft", "energy_above_hull_meV_per_atom": 0, "band_gap_eV": 0.89, "magnetic_order": "antiferromagnetic"}, "notes_on_the_results": {"notes": ["The remaining notes are on the crystal's structure and ground state.", "The crystal's relaxation moved far from the starting structure."]}, "run_times": {"this_property": ["HSE06 single point with band energies (24 atoms, 25 k-points, bands at 7 k-points, spin-polarised): 42 s on 32 vCPUs (AMD EPYC)."]}}